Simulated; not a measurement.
{"material": "amorphous SiO₂/largely crystalline HfO₂ with an oxide layer of 50% Be and 50% Sn", "family": "dipole layers between amorphous silica and largely crystalline hafnia", "design": {"dopant": "Sn", "codopant": "Be", "share": 50}, "added_cations_1e14_per_cm2": {"Be": 3.63, "Sn": 3.63}, "method": "Learned potentials made this structure. NEP89 quenched the two films, and PET-MAD relaxed them, and then, with every mass set to 25 u, melted the middle of the stack at 5000 K, held it at 3200 K for 4.5 ps, cooled it to 1400 K in 9 ps and then to 100 K, and relaxed it. r²SCAN at 500 eV (PAW, Γ point, dipole correction) then relaxed it for up to 12 steps, towards 0.12 eV/Å. Atoms tagged 0 stayed where the potentials put them, and those tagged 2 moved as one body. The undoped stacks' and crystalline oxides' values were calculated beforehand in the DFT code, with the same PAW files. A threshold shift is the vacuum step of a blank, which is the same stack with a layer of HfO₂, less this stack's.", "check_against_measurements": "This method missed its check: for six elements, differences between mean shifts were 0.32 V off, where 0.25 was allowed and predicting no change gives 0.44. That supports a large change's direction, and not its size. The other quantities are unchecked. No measured shift was compared for Be. No measured shift was compared for Sn.", "limits": "There is no silicon channel, gate metal or fixed charge, and the layer was put at the interface by hand. The potentials have no explicit long-range electrostatics. PET-MAD's energies favour large dipoles more than r²SCAN's do, so it probably exaggerates differences between layers. The slab's free faces can set its gap. The melt's height is fixed by an assumed volume for each oxide, which the added thickness mostly repeats.", "note": "This is one small glass. Its step scatters from glass to glass by 0.6 to 1.2 V, depending on the layer, so only the mean of many is a prediction. A state's shares are as the DFT code divides it among the atoms, and another division would give other shares.", "zero_of_the_shifts": "The blank only adds HfO₂ to HfO₂, which should shift nothing, yet its vacuum step lies 0.26 ± 0.05 V from that of the stack with no layer, for an unknown cause. So the zero of these shifts is unsure by about that much, and those from the blank were mostly more negative than the measured ones.", "threshold_shift_of_all_cells_V": {"mean": -0.002, "standard_error": 0.074, "cells": 120, "mean_from_the_stack_with_no_layer": 0.257}, "r2SCAN": {"vacuum_step_hafnia_less_silica_eV": -1.684, "slab_gap_eV": 2.703, "highest_filled_state_shares": {"O": 0.95, "Si": 0.01, "Hf": 0.01, "Be": 0.02, "Sn": 0.01}, "lowest_empty_state_shares": {"O": 0.54, "Si": 0.0, "Hf": 0.05, "Be": 0.01, "Sn": 0.39}, "threshold_shift_V": 0.295, "largest_force_left_eV_per_angstrom": 0.045, "dopants": {"Be": {"effective_coordination_number": 3.19, "oxygen_bond_angstrom": 1.581, "share_of_its_oxygens_on_Si": 0.1, "share_of_its_oxygens_on_Hf": 0.7}, "Sn": {"effective_coordination_number": 5.17, "oxygen_bond_angstrom": 2.066, "share_of_its_oxygens_on_Si": 0.11, "share_of_its_oxygens_on_Hf": 0.72}}, "Si_O_Si_bridges": 46, "oxygens_on_one_Si": 4, "O_O_bonds": 0}, "structure_from_the_learned_potentials": {"cell_angstrom": [10.5, 10.5, 28.0], "elements": "O O O Si O O Si Si O O O O O O Si O O Si Si O O O Si O O Si Si Si Si O O O Si Si O O O O O O O O O Si O Si O O O O O O Si Si Si O Si O Si O Si O O Si O Si Si O O O O O O O Hf O O O Hf O O O Hf O O O O Hf Hf Hf O Hf Hf Hf O Hf Hf O Hf O Hf Hf O O O Hf Hf O O O O O Hf O O O Hf O O O Hf Hf O Hf O Hf Hf O O O O O O O O O Hf O O O O O O O O Be Be O O O O Sn Be O O O Sn O O Be O Sn Sn O", "tags": "00101011101100111000011000001111010101111000110011001100011111110000110021212221121112122211212111211121221221111212221222212111111222112222121211111111111111111111", "positions_angstrom": [[1.993, 1.491, 8.64], [4.124, 2.274, 7.243], [2.255, 9.188, 12.029], [9.264, 4.665, 5.718], [8.767, 8.571, 9.481], [5.684, 2.677, 5.211], [4.982, 8.958, 8.933], [3.798, 4.389, 10.76], [8.536, 0.344, 10.448], [8.797, 4.752, 7.273], [7.775, 8.74, 11.896], [0.88, 5.785, 9.516], [2.145, 7.383, 7.703], [10.11, 0.345, 8.395], [5.855, 6.108, 9.264], [10.258, 9.476, 11.98], [3.426, 3.496, 9.491], [0.971, 0.713, 7.632], [4.201, 2.12, 5.637], [4.209, 0.537, 5.275], [8.827, 8.846, 5.728], [3.483, 2.46, 13.634], [8.78, 10.129, 8.981], [0.707, 1.694, 6.349], [6.186, 9.282, 5.708], [2.077, 8.446, 6.47], [9.853, 7.606, 6.038], [4.667, 9.713, 6.096], [4.535, 1.999, 12.492], [4.767, 8.838, 12.743], [7.714, 4.997, 12.037], [6.52, 4.837, 8.492], [0.854, 7.152, 8.667], [8.747, 3.999, 11.294], [7.365, 2.613, 7.342], [4.658, 5.639, 10.247], [4.688, 10.034, 7.684], [3.857, 9.091, 10.088], [0.824, 6.942, 11.967], [0.922, 8.348, 9.801], [5.359, 6.254, 13.544], [10.065, 7.369, 7.664], [2.804, 2.816, 5.064], [7.881, 3.848, 8.26], [4.7, 3.4, 11.658], [7.644, 1.952, 13.144], [1.689, 9.894, 7.075], [1.978, 3.761, 7.341], [10.276, 4.523, 11.508], [5.23, 7.394, 8.413], [3.549, 8.567, 5.795], [7.71, 10.076, 7.731], [3.81, 9.545, 11.676], [0.974, 5.528, 11.133], [2.926, 2.761, 8.21], [8.186, 3.61, 5.045], [1.425, 3.113, 5.956], [6.312, 9.299, 9.797], [8.751, 10.062, 11.907], [8.355, 0.468, 13.201], [7.437, 8.28, 10.382], [8.533, 2.554, 11.936], [3.968, 0.687, 11.726], [0.931, 8.511, 11.423], [9.304, 6.249, 5.302], [7.235, 2.443, 5.72], [7.643, 9.903, 6.121], [7.726, 0.898, 5.429], [8.55, 3.687, 9.694], [2.428, 4.892, 11.484], [0.268, 4.088, 5.385], [0.856, 7.983, 5.487], [8.333, 4.808, 22.902], [9.401, 8.287, 19.247], [1.789, 3.055, 22.526], [7.684, 3.082, 14.313], [8.33, 1.308, 22.898], [0.317, 10.056, 21.141], [9.704, 8.305, 21.427], [4.178, 1.288, 19.177], [9.418, 10.105, 17.301], [0.315, 3.057, 21.139], [5.454, 8.292, 17.464], [2.985, 5.174, 14.878], [9.431, 4.789, 19.235], [3.04, 10.063, 20.943], [6.912, 1.31, 19.136], [1.789, 10.056, 22.528], [1.79, 6.554, 22.522], [7.04, 6.555, 22.53], [4.142, 1.185, 15.814], [2.768, 3.157, 18.826], [4.455, 8.308, 21.425], [2.739, 9.962, 18.881], [3.084, 8.308, 22.894], [7.993, 10.104, 18.816], [8.032, 6.543, 18.842], [6.9, 8.285, 18.948], [7.036, 3.055, 22.527], [9.56, 2.966, 17.31], [8.08, 2.996, 18.814], [0.192, 4.777, 17.524], [0.64, 1.306, 22.954], [6.749, 6.552, 17.131], [3.084, 4.805, 22.893], [9.703, 1.306, 21.427], [2.962, 2.895, 15.478], [5.892, 8.309, 22.955], [5.565, 3.054, 21.137], [1.612, 3.384, 17.02], [9.44, 1.288, 19.264], [8.054, 6.338, 14.869], [5.445, 1.344, 17.56], [3.042, 6.557, 20.939], [4.179, 8.313, 19.304], [5.568, 6.557, 21.14], [4.451, 1.305, 21.427], [0.642, 4.808, 22.952], [1.503, 6.6, 17.251], [8.291, 10.056, 20.944], [7.038, 10.056, 22.527], [9.701, 4.806, 21.427], [8.334, 8.306, 22.9], [5.51, 4.806, 17.51], [0.642, 8.303, 22.953], [2.853, 6.57, 18.849], [0.102, 8.305, 17.564], [6.619, 2.977, 17.318], [3.925, 9.685, 17.256], [1.601, 8.285, 19.078], [4.236, 6.535, 17.379], [8.29, 6.556, 20.944], [0.318, 6.555, 21.133], [5.891, 4.806, 22.951], [6.505, 10.145, 17.297], [1.628, 4.84, 19.068], [4.454, 4.806, 21.423], [5.889, 1.305, 22.953], [3.036, 3.051, 20.94], [3.082, 1.307, 22.902], [4.196, 4.774, 19.265], [8.287, 3.059, 20.943], [1.415, 9.869, 17.149], [5.57, 10.057, 21.134], [6.061, 1.658, 12.91], [6.93, 7.056, 15.643], [5.276, 7.87, 13.818], [7.02, 6.755, 10.192], [10.467, 7.831, 15.47], [6.924, 4.819, 18.993], [0.119, 5.286, 15.442], [1.649, 6.669, 15.199], [4.485, 5.482, 14.577], [2.817, 8.302, 14.893], [5.517, 4.648, 15.394], [9.368, 6.522, 17.3], [2.766, 10.155, 15.606], [4.085, 3.223, 17.237], [5.833, 8.084, 15.352], [9.512, 6.473, 15.548], [1.509, 1.329, 15.553], [0.199, 1.249, 17.381], [6.994, 4.939, 13.889], [1.687, 1.343, 18.766]]}, "structure_after_r2SCAN": {"cell_angstrom": [10.5, 10.5, 28.0], "elements": "O O O Si O O Si Si O O O O O O Si O O Si Si O O O Si O O Si Si Si Si O O O Si Si O O O O O O O O O Si O Si O O O O O O Si Si Si O Si O Si O Si O O Si O Si Si O O O O O O O Hf O O O Hf O O O Hf O O O O Hf Hf Hf O Hf Hf Hf O Hf Hf O Hf O Hf Hf O O O Hf Hf O O O O O Hf O O O Hf O O O Hf Hf O Hf O Hf Hf O O O O O O O O O Hf O O O O O O O O Be Be O O O O Sn Be O O O Sn O O Be O Sn Sn O", "tags": "00101011101100111000011000001111010101111000110011001100011111110000110021212221121112122211212111211121221221111212221222212111111222112222121211111111111111111111", "positions_angstrom": [[1.993, 1.491, 8.64], [4.124, 2.274, 7.243], [2.261, 9.267, 11.959], [9.264, 4.665, 5.718], [8.728, 8.54, 9.45], [5.684, 2.677, 5.211], [4.985, 8.906, 8.872], [3.844, 4.375, 10.732], [8.571, 0.27, 10.471], [8.797, 4.752, 7.273], [7.754, 8.688, 11.883], [0.909, 5.776, 9.505], [2.145, 7.383, 7.703], [10.11, 0.345, 8.395], [5.859, 6.102, 9.238], [10.257, 9.346, 12.039], [3.453, 3.454, 9.499], [0.971, 0.713, 7.632], [4.201, 2.12, 5.637], [4.209, 0.537, 5.275], [8.827, 8.846, 5.728], [3.477, 2.206, 13.309], [8.787, 10.108, 8.973], [0.707, 1.694, 6.349], [6.186, 9.282, 5.708], [2.077, 8.446, 6.47], [9.853, 7.606, 6.038], [4.667, 9.713, 6.096], [4.636, 1.882, 12.238], [4.731, 8.721, 12.587], [7.66, 4.808, 11.817], [6.543, 4.813, 8.53], [0.854, 7.152, 8.667], [8.829, 3.881, 11.212], [7.365, 2.613, 7.342], [4.616, 5.656, 10.17], [4.688, 10.034, 7.684], [3.798, 8.905, 9.969], [0.945, 6.889, 11.99], [0.892, 8.32, 9.821], [5.177, 6.018, 13.253], [10.065, 7.369, 7.664], [2.804, 2.816, 5.064], [7.881, 3.848, 8.26], [4.81, 3.395, 11.588], [7.722, 1.859, 13.04], [1.689, 9.894, 7.075], [1.978, 3.761, 7.341], [10.304, 4.518, 11.489], [5.298, 7.369, 8.322], [3.549, 8.567, 5.795], [7.71, 10.076, 7.731], [3.828, 9.473, 11.509], [1.025, 5.484, 11.103], [2.926, 2.761, 8.21], [8.186, 3.61, 5.045], [1.425, 3.113, 5.956], [6.263, 9.287, 9.799], [8.77, 9.967, 11.918], [8.409, 0.384, 13.211], [7.403, 8.273, 10.362], [8.722, 2.447, 11.905], [4.14, 0.585, 11.4], [0.963, 8.473, 11.434], [9.304, 6.249, 5.302], [7.235, 2.443, 5.72], [7.643, 9.903, 6.121], [7.726, 0.898, 5.429], [8.649, 3.57, 9.622], [2.464, 4.83, 11.466], [0.268, 4.088, 5.385], [0.856, 7.983, 5.487], [8.24, 4.424, 22.517], [9.309, 7.916, 18.867], [1.696, 2.671, 22.141], [7.669, 2.992, 14.186], [8.237, 0.924, 22.513], [0.224, 9.672, 20.756], [9.61, 7.921, 21.042], [4.081, 0.902, 18.8], [9.317, 9.734, 16.923], [0.222, 2.673, 20.754], [5.342, 7.933, 17.152], [2.841, 4.827, 14.547], [9.338, 4.414, 18.836], [2.947, 9.679, 20.558], [6.821, 0.95, 18.755], [1.696, 9.672, 22.144], [1.696, 6.17, 22.137], [6.947, 6.171, 22.145], [4.024, 0.808, 15.442], [2.656, 2.79, 18.45], [4.362, 7.924, 21.04], [2.635, 9.6, 18.506], [2.99, 7.924, 22.51], [7.899, 9.733, 18.44], [7.936, 6.176, 18.47], [6.803, 7.918, 18.618], [6.943, 2.671, 22.142], [9.46, 2.583, 16.924], [7.984, 2.632, 18.426], [0.085, 4.416, 17.119], [0.547, 0.922, 22.57], [6.643, 6.198, 16.792], [2.99, 4.421, 22.508], [9.61, 0.922, 21.042], [2.85, 2.529, 15.125], [5.799, 7.925, 22.57], [5.472, 2.67, 20.752], [1.492, 3.007, 16.649], [9.351, 0.912, 18.88], [7.937, 6.122, 14.535], [5.348, 0.977, 17.193], [2.949, 6.173, 20.554], [4.074, 7.945, 18.931], [5.475, 6.173, 20.755], [4.358, 0.921, 21.042], [0.549, 4.424, 22.567], [1.405, 6.232, 16.851], [8.198, 9.672, 20.559], [6.945, 9.672, 22.142], [9.608, 4.422, 21.042], [8.24, 7.922, 22.515], [5.404, 4.44, 17.153], [0.549, 7.919, 22.568], [2.738, 6.195, 18.46], [0.013, 7.935, 17.188], [6.511, 2.613, 16.945], [3.809, 9.309, 16.883], [1.504, 7.913, 18.695], [4.131, 6.162, 17.016], [8.197, 6.172, 20.559], [0.225, 6.171, 20.748], [5.798, 4.422, 22.567], [6.398, 9.774, 16.959], [1.52, 4.475, 18.675], [4.361, 4.422, 21.038], [5.796, 0.921, 22.568], [2.943, 2.667, 20.555], [2.989, 0.923, 22.518], [4.095, 4.386, 18.886], [8.194, 2.675, 20.558], [1.313, 9.515, 16.778], [5.476, 9.673, 20.749], [6.161, 1.56, 12.672], [6.842, 6.793, 15.349], [5.147, 7.622, 13.572], [6.975, 6.752, 10.211], [10.368, 7.499, 15.107], [6.827, 4.447, 18.626], [-0.023, 4.958, 15.05], [1.509, 6.323, 14.772], [4.318, 5.184, 14.257], [2.723, 7.93, 14.546], [5.366, 4.34, 15.043], [9.261, 6.17, 16.925], [2.662, 9.78, 15.228], [3.977, 2.844, 16.865], [5.729, 7.789, 15.069], [9.392, 6.163, 15.188], [1.401, 0.953, 15.162], [0.098, 0.873, 16.98], [6.835, 4.736, 13.597], [1.586, 0.976, 18.372]]}, "run_times": ["melt and quench of 2 cells with the learned potential PET-MAD, 64 runs (164 atoms): 2,167 to 7,486 s each on 4 vCPUs (AMD EPYC, Intel Xeon).", "r²SCAN relaxation, 128 runs (164 atoms): 135 to 988 s each on 16 vCPUs (AMD EPYC, Intel Xeon).", "HSE06 single point, 4 runs (164 atoms): 730 to 1,393 s each on 16 vCPUs (AMD EPYC, Intel Xeon)."]}